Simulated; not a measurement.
{"material": "amorphous SiO₂/largely crystalline HfO₂ with an oxide layer of 75% Lu and 25% V", "family": "dipole layers between amorphous silica and largely crystalline hafnia", "design": {"dopant": "Lu", "codopant": "V", "share": 25}, "added_cations_1e14_per_cm2": {"Lu": 5.44, "V": 1.81}, "method": "Learned potentials made this structure. NEP89 quenched the two films, and PET-MAD relaxed them, and then, with every mass set to 25 u, melted the middle of the stack at 5000 K, held it at 3200 K for 4.5 ps, cooled it to 1400 K in 9 ps and then to 100 K, and relaxed it. r²SCAN at 500 eV (PAW, Γ point, dipole correction) then relaxed it for up to 12 steps, towards 0.12 eV/Å. Atoms tagged 0 stayed where the potentials put them, and those tagged 2 moved as one body. The undoped stacks' and crystalline oxides' values were calculated beforehand in the DFT code, with the same PAW files. A threshold shift is the vacuum step of a blank, which is the same stack with a layer of HfO₂, less this stack's.", "check_against_measurements": "This method missed its check: for six elements, differences between mean shifts were 0.32 V off, where 0.25 was allowed and predicting no change gives 0.44. That supports a large change's direction, and not its size. The other quantities are unchecked. No measured shift was compared for Lu. No measured shift was compared for V.", "limits": "There is no silicon channel, gate metal or fixed charge, and the layer was put at the interface by hand. The potentials have no explicit long-range electrostatics. PET-MAD's energies favour large dipoles more than r²SCAN's do, so it probably exaggerates differences between layers. The slab's free faces can set its gap. The melt's height is fixed by an assumed volume for each oxide, which the added thickness mostly repeats.", "note": "This is one small glass. Its step scatters from glass to glass by 0.6 to 1.2 V, depending on the layer, so only the mean of many is a prediction. A state's shares are as the DFT code divides it among the atoms, and another division would give other shares.", "zero_of_the_shifts": "The blank only adds HfO₂ to HfO₂, which should shift nothing, yet its vacuum step lies 0.26 ± 0.05 V from that of the stack with no layer, for an unknown cause. So the zero of these shifts is unsure by about that much, and those from the blank were mostly more negative than the measured ones. This layer's mean shift is negative from the blank and positive from the stack with no layer, so the calculation doesn't show which way it moves a threshold.", "threshold_shift_of_all_cells_V": {"mean": -0.107, "standard_error": 0.081, "cells": 127, "mean_from_the_stack_with_no_layer": 0.166}, "r2SCAN": {"vacuum_step_hafnia_less_silica_eV": -2.205, "slab_gap_eV": 1.702, "highest_filled_state_shares": {"O": 0.92, "Si": 0.03, "Hf": 0.0, "V": 0.0, "Lu": 0.05}, "lowest_empty_state_shares": {"O": 0.24, "Si": 0.01, "Hf": 0.01, "V": 0.73, "Lu": 0.01}, "threshold_shift_V": 0.364, "largest_force_left_eV_per_angstrom": 0.105, "dopants": {"Lu": {"effective_coordination_number": 4.68, "oxygen_bond_angstrom": 2.156, "share_of_its_oxygens_on_Si": 0.42, "share_of_its_oxygens_on_Hf": 0.54}, "V": {"effective_coordination_number": 4.02, "oxygen_bond_angstrom": 1.744, "share_of_its_oxygens_on_Si": 0.44, "share_of_its_oxygens_on_Hf": 0.33}}, "Si_O_Si_bridges": 40, "oxygens_on_one_Si": 16, "O_O_bonds": 0}, "structure_from_the_learned_potentials": {"cell_angstrom": [10.5, 10.5, 29.0], "elements": "O Si O Si O O Si Si O Si O Si O O O O Si O O O O Si Si O O O Si O O O O O Si O O O O Si O O O O Si O O Si Si Si O O O Si O O Si O O O O O O Si Si O O O O O Si Si Si Si O Hf O O Hf O O O Hf Hf O O O Hf O Hf O Hf O O Hf O O O O Hf O O O O O Hf Hf O O Hf Hf O O Hf Hf O Hf O O Hf O O O O O O O O Hf O Hf O Hf O O O O O O Hf O O O Hf Hf Hf V Lu O O O Lu O O V O O O O O Lu O Lu O O Lu O Lu", "tags": "0011100001111100010101111001100101010111011010111111001101100000000000111122222221121211112122221211111121212222222221211112222111221212111121111111111111111111111111", "positions_angstrom": [[10.264, 2.8, 5.293], [2.263, 7.018, 6.837], [3.106, 3.55, 13.168], [7.092, 0.222, 11.793], [3.313, 6.456, 10.879], [3.798, 2.827, 8.082], [10.419, 5.594, 7.333], [8.931, 3.667, 5.802], [3.517, 6.931, 5.834], [1.954, 1.365, 16.455], [4.003, 0.908, 9.784], [3.544, 2.488, 9.684], [8.013, 4.301, 11.505], [4.178, 8.77, 9.788], [2.628, 7.058, 8.418], [5.298, 7.05, 7.658], [6.586, 6.3, 8.25], [9.84, 3.691, 15.312], [7.691, 7.498, 8.315], [8.807, 6.553, 10.483], [1.378, 5.684, 6.654], [10.013, 0.547, 12.137], [4.978, 0.189, 13.848], [8.957, 2.536, 9.719], [0.473, 0.264, 10.853], [4.754, 1.205, 6.141], [3.985, 2.627, 6.478], [6.21, 10.054, 10.641], [2.064, 7.963, 14.264], [5.816, 10.239, 8.111], [1.142, 0.468, 5.923], [8.611, 10.229, 11.858], [9.658, 3.0, 8.363], [0.063, 0.018, 13.523], [2.437, 2.69, 5.929], [1.172, 5.736, 12.994], [10.167, 6.987, 8.109], [7.463, 5.777, 11.027], [2.14, 3.113, 10.13], [6.435, 10.225, 13.214], [7.506, 3.908, 5.015], [1.628, 8.441, 10.4], [5.01, 10.138, 9.57], [3.308, 9.922, 7.233], [9.624, 2.158, 12.171], [5.055, 7.336, 6.071], [0.582, 9.531, 9.815], [9.059, 7.494, 9.184], [6.478, 5.644, 9.723], [7.119, 1.831, 11.53], [9.581, 8.922, 9.669], [4.489, 2.815, 12.554], [1.452, 8.335, 6.329], [1.031, 9.946, 8.33], [2.98, 7.668, 9.889], [4.34, 1.207, 12.746], [5.306, 8.948, 5.847], [10.062, 7.379, 14.66], [6.668, 6.55, 12.173], [5.923, 6.235, 5.205], [10.247, 4.506, 8.515], [1.723, 9.815, 6.908], [6.281, 4.722, 5.777], [6.855, 5.044, 7.266], [4.933, 3.802, 5.849], [8.547, 2.899, 7.184], [9.44, 5.187, 6.112], [0.447, 2.175, 7.778], [0.943, 2.064, 6.208], [4.836, 10.209, 6.806], [0.984, 6.68, 14.277], [8.428, 2.769, 11.239], [4.272, 7.742, 20.16], [0.683, 9.47, 18.443], [0.674, 6.371, 23.921], [0.669, 8.813, 23.983], [9.424, 2.425, 23.56], [2.42, 6.42, 21.962], [4.169, 6.37, 23.92], [2.421, 1.173, 21.978], [2.42, 7.666, 23.552], [6.012, 4.589, 15.011], [7.29, 3.619, 16.263], [9.42, 9.145, 22.169], [5.946, 0.114, 18.204], [5.923, 2.425, 23.56], [3.898, 2.595, 19.659], [5.923, 1.361, 19.847], [9.162, 2.756, 17.919], [2.54, 6.497, 19.816], [5.917, 6.424, 21.962], [1.068, 9.159, 16.395], [0.673, 5.008, 22.444], [2.421, 3.891, 22.163], [7.672, 8.813, 23.985], [0.671, 3.57, 23.979], [7.602, 0.085, 20.318], [9.421, 7.669, 23.553], [5.922, 2.712, 18.25], [7.73, 7.695, 20.108], [0.621, 2.55, 19.894], [5.939, 5.308, 18.328], [7.688, 2.579, 19.982], [9.333, 6.427, 19.812], [4.171, 10.26, 22.46], [0.776, 10.448, 20.279], [9.424, 6.421, 21.966], [2.871, 4.457, 15.052], [7.672, 10.261, 22.463], [5.922, 3.896, 22.165], [7.672, 1.128, 23.937], [2.422, 2.423, 23.561], [0.671, 10.26, 22.461], [9.425, 3.891, 22.161], [7.674, 5.007, 22.442], [0.674, 1.126, 23.937], [4.169, 8.811, 23.981], [9.396, 1.492, 19.833], [4.172, 1.125, 23.936], [6.833, 6.408, 14.996], [4.218, 5.222, 20.298], [2.292, 8.34, 18.895], [4.517, 4.176, 16.282], [5.922, 9.149, 22.173], [7.675, 3.57, 23.975], [5.922, 1.177, 21.978], [5.92, 7.667, 23.552], [5.704, 3.42, 13.44], [4.255, 4.176, 18.41], [9.467, 0.141, 18.344], [4.171, 5.007, 22.444], [2.42, 9.146, 22.17], [9.949, 8.016, 18.778], [9.422, 1.172, 21.98], [2.612, 0.4, 15.315], [7.669, 6.373, 23.915], [8.784, 5.646, 17.97], [2.253, 1.521, 19.95], [0.688, 5.696, 20.271], [4.473, 3.199, 10.954], [4.17, 3.568, 23.977], [7.573, 4.032, 18.478], [4.293, 9.115, 18.684], [5.995, 6.669, 19.864], [9.455, 2.423, 16.201], [9.765, 9.808, 15.282], [2.21, 0.703, 17.974], [3.673, 8.693, 16.653], [4.265, 9.236, 14.067], [5.424, 7.364, 13.582], [1.51, 5.761, 15.534], [8.326, 8.698, 16.48], [2.644, 9.127, 15.428], [4.176, 0.04, 20.218], [2.372, 2.882, 16.303], [5.909, 8.038, 18.318], [4.315, 5.74, 14.283], [5.163, 0.988, 15.21], [8.631, 6.71, 16.074], [2.74, 5.394, 18.202], [6.505, 1.487, 16.562], [0.336, 1.244, 16.215], [8.391, 1.161, 15.564], [2.296, 4.761, 11.488], [7.681, 5.158, 20.288], [7.788, 9.174, 18.565]]}, "structure_after_r2SCAN": {"cell_angstrom": [10.5, 10.5, 29.0], "elements": "O Si O Si O O Si Si O Si O Si O O O O Si O O O O Si Si O O O Si O O O O O Si O O O O Si O O O O Si O O Si Si Si O O O Si O O Si O O O O O O Si Si O O O O O Si Si Si Si O Hf O O Hf O O O Hf Hf O O O Hf O Hf O Hf O O Hf O O O O Hf O O O O O Hf Hf O O Hf Hf O O Hf Hf O Hf O O Hf O O O O O O O O Hf O Hf O Hf O O O O O O Hf O O O Hf Hf Hf V Lu O O O Lu O O V O O O O O Lu O Lu O O Lu O Lu", "tags": "0011100001111100010101111001100101010111011010111111001101100000000000111122222221121211112122221211111121212222222221211112222111221212111121111111111111111111111111", "positions_angstrom": [[10.264, 2.8, 5.293], [2.263, 7.018, 6.837], [3.282, 3.584, 13.161], [7.187, 0.207, 11.739], [3.351, 6.468, 10.847], [3.798, 2.827, 8.082], [10.419, 5.594, 7.333], [8.931, 3.667, 5.802], [3.517, 6.931, 5.834], [2.1, 1.405, 16.279], [4.081, 0.91, 9.807], [3.59, 2.465, 9.669], [8.064, 4.302, 11.496], [4.195, 8.779, 9.79], [2.628, 7.058, 8.418], [5.298, 7.05, 7.658], [6.586, 6.3, 8.25], [10.028, 3.794, 15.155], [7.691, 7.498, 8.315], [8.835, 6.553, 10.466], [1.378, 5.684, 6.654], [10.107, 0.584, 12.079], [5.092, 0.237, 13.754], [8.973, 2.519, 9.714], [0.522, 0.312, 10.775], [4.754, 1.205, 6.141], [3.985, 2.627, 6.478], [6.286, 10.009, 10.62], [2.257, 7.982, 14.109], [5.816, 10.239, 8.111], [1.142, 0.468, 5.923], [8.709, 10.243, 11.842], [9.658, 3.0, 8.363], [0.242, 0.045, 13.419], [2.437, 2.69, 5.929], [1.38, 5.661, 13.015], [10.167, 6.987, 8.109], [7.506, 5.763, 10.998], [2.178, 3.034, 10.15], [6.549, 10.221, 13.177], [7.506, 3.908, 5.015], [1.637, 8.441, 10.4], [5.055, 10.126, 9.574], [3.308, 9.922, 7.233], [9.672, 2.179, 12.161], [5.055, 7.336, 6.071], [0.594, 9.527, 9.804], [9.065, 7.505, 9.171], [6.495, 5.634, 9.722], [7.167, 1.815, 11.495], [9.589, 8.927, 9.674], [4.622, 2.855, 12.483], [1.452, 8.335, 6.329], [1.031, 9.946, 8.33], [2.992, 7.684, 9.875], [4.472, 1.246, 12.65], [5.306, 8.948, 5.847], [10.251, 7.425, 14.475], [6.731, 6.539, 12.158], [5.923, 6.235, 5.205], [10.247, 4.506, 8.515], [1.723, 9.815, 6.908], [6.281, 4.722, 5.777], [6.855, 5.044, 7.266], [4.933, 3.802, 5.849], [8.547, 2.899, 7.184], [9.44, 5.187, 6.112], [0.447, 2.175, 7.778], [0.943, 2.064, 6.208], [4.836, 10.209, 6.806], [1.181, 6.711, 14.206], [8.468, 2.769, 11.229], [4.537, 7.679, 19.968], [0.942, 9.416, 18.255], [0.953, 6.309, 23.716], [0.948, 8.75, 23.778], [9.702, 2.363, 23.355], [2.698, 6.358, 21.758], [4.448, 6.308, 23.715], [2.699, 1.11, 21.774], [2.698, 7.604, 23.347], [6.214, 4.568, 14.896], [7.554, 3.552, 16.089], [9.699, 9.083, 21.965], [6.21, 0.051, 18.021], [6.201, 2.362, 23.355], [4.149, 2.529, 19.473], [6.192, 1.296, 19.657], [9.43, 2.716, 17.733], [2.811, 6.437, 19.6], [6.196, 6.362, 21.757], [1.262, 9.172, 16.224], [0.952, 4.945, 22.24], [2.699, 3.828, 21.958], [7.95, 8.751, 23.78], [0.95, 3.507, 23.774], [7.883, 0.026, 20.12], [9.699, 7.606, 23.348], [6.194, 2.659, 18.094], [7.993, 7.623, 19.912], [0.874, 2.505, 19.734], [6.213, 5.242, 18.127], [7.963, 2.515, 19.808], [9.61, 6.371, 19.606], [4.45, 10.197, 22.256], [1.032, 10.396, 20.087], [9.702, 6.358, 21.761], [3.033, 4.538, 15.007], [7.951, 10.198, 22.258], [6.201, 3.833, 21.96], [7.951, 1.065, 23.733], [2.7, 2.36, 23.356], [0.95, 10.197, 22.256], [9.703, 3.828, 21.956], [7.953, 4.945, 22.237], [0.953, 1.063, 23.732], [4.448, 8.749, 23.776], [9.664, 1.43, 19.628], [4.451, 1.063, 23.731], [7.069, 6.373, 14.924], [4.491, 5.158, 20.102], [2.544, 8.286, 18.719], [4.748, 4.046, 16.134], [6.201, 9.087, 21.968], [7.953, 3.508, 23.77], [6.2, 1.114, 21.774], [6.199, 7.605, 23.347], [5.878, 3.452, 13.311], [4.532, 4.108, 18.226], [9.729, 0.088, 18.12], [4.449, 4.944, 22.239], [2.699, 9.083, 21.965], [10.193, 7.967, 18.575], [9.7, 1.109, 21.775], [2.748, 0.442, 15.133], [7.948, 6.31, 23.711], [9.068, 5.572, 17.795], [2.497, 1.473, 19.751], [0.968, 5.64, 20.067], [4.533, 3.252, 10.89], [4.449, 3.506, 23.772], [7.851, 3.972, 18.305], [4.556, 9.048, 18.494], [6.259, 6.605, 19.657], [9.601, 2.487, 15.979], [9.941, 9.846, 15.171], [2.37, 0.709, 17.777], [3.87, 8.723, 16.487], [4.364, 9.295, 13.943], [5.636, 7.422, 13.622], [1.682, 5.872, 15.523], [8.511, 8.657, 16.3], [2.837, 9.164, 15.25], [4.448, -0.023, 20.02], [2.517, 2.929, 16.193], [6.162, 7.97, 18.115], [4.524, 5.788, 14.312], [5.284, 1.018, 15.124], [8.899, 6.667, 15.91], [3.058, 5.379, 17.968], [6.735, 1.434, 16.39], [0.489, 1.31, 16.009], [8.576, 1.167, 15.336], [2.426, 4.718, 11.433], [7.959, 5.095, 20.096], [8.046, 9.109, 18.378]]}, "run_times": ["melt and quench of 2 cells with the learned potential PET-MAD, 64 runs (166 atoms): 2,154 to 5,784 s each on 4 vCPUs (AMD EPYC, Intel Xeon).", "r²SCAN relaxation, 128 runs (166 atoms): 105 to 1,331 s each on 16 vCPUs (AMD EPYC, Intel Xeon).", "HSE06 single point, 4 runs (166 atoms): 448 to 877 s each on 16 vCPUs (AMD EPYC, Intel Xeon)."]}